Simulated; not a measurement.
{"formula": "BaGa5", "space_group": "P6/mmm", "property": "relaxed structure and formation energy", "method": {"name": "r²SCAN", "program": "dft", "known_error": "On alloys and other crystals with few anions or none in our tests, it missed measured formation enthalpies by 0.05 eV per atom and volumes by 1.5% on average. Its competing phases and elements may have used any of our builds. Put on one zero, their energies agreed within 0.13 meV per atom in nine of ten, but about one magnetic run in fifty ended in another state."}, "notes": ["A learned potential took the relaxation's first steps, and DFT finished it. No distortion of lower symmetry was looked for, except any that an order of spins or orbitals brings, so the crystal may be unstable against one.", "The hull is built from a list of measured and predicted phases of these elements, in the same method. Most of those were relaxed by a learned potential and then loosely by DFT, which in a few left the potential's cell as it was.", "The states at the Fermi level are averaged over about 0.1 eV.", "A label such as Ga1 counts that element's sites, in the structure's order.", "The formation energy is relative to bcc Ba and α-Ga."], "values": {"formation_energy_eV_per_atom": -0.286, "energy_above_hull_meV_per_atom": 138, "cohesive_energy_eV_per_atom": 2.99, "band_gap_eV": 0.0, "states_at_fermi_level_per_eV_per_atom": 0.51, "unenhanced_sommerfeld_coefficient_mJ_per_K2_per_mol_of_atoms": 1.21, "density_g_per_cm3": 5.97, "volume_Å3_per_atom": 22.53, "magnetic_order": "none", "dimensions_of_bonding": 3, "is_polar": false, "nearest_neighbours_Å": {"Ga–Ga": 2.65, "Ba–Ga": 3.53}, "neighbours": {"Ba": "14 Ga (12 at 3.53 and 2 at 3.70 Å)", "Ga1": "12 Ga at 2.98 Å and 2 Ba at 3.70 Å", "Ga2": "7 Ga (3 at 2.65, 1 at 2.73 and 3 at 2.98 Å) and 3 Ba at 3.53 Å"}, "lowest_mixture_of_other_formulas": [{"formula": "BaGa4", "space_group": "I4/mmm", "share_of_atoms": 0.833, "formation_energy_eV_per_atom": -0.509, "structure_is_from": "the Materials Project"}, {"formula": "Ga", "share_of_atoms": 0.167}], "energy_above_that_mixture_meV_per_atom": 138}, "structure": {"cell": {"a": 4.595, "c": 7.392}, "sites": [["Ba", "1a", 0, 0, 0], ["Ga", "1b", 0, 0, 0.5], ["Ga", "4h", "1/3", "2/3", 0.3156]], "relaxed_in": "r²SCAN", "before_relaxation": {"source": "a calculated one from the Alexandria database", "space_group": "P6/mmm", "cell": {"a": 4.683, "c": 7.342}, "sites": [["Ba", "1a", 0, 0, 0], ["Ga", "1b", 0, 0, 0.5], ["Ga", "4h", "1/3", "2/3", 0.3151]]}}, "notes_on_the_results": {"notes": ["Another structure of this formula, one built by analogy in space group P6/mmm too but with its atoms arranged differently, lies 23 meV per atom above the crystal.", "No moments survive from a start with parallel spins. The first, coarse run had moments, which died in the relaxation."]}, "run_times": {"relaxation_and_ground_state": ["The learned potential PET-MAD, first guess at the structure, which DFT may not use (6 atoms): 10 s on 4 vCPUs (Intel Xeon).", "r²SCAN single point, 4 runs (6 atoms): from 7 s (320 k-points, light settings) to 13 s (320 k-points, spin-polarised, light settings) on 4 vCPUs (Intel Xeon), summing to 41 s.", "r²SCAN relaxation, 2 runs (6 atoms, 5 steps): 8 s (320 k-points, spin-polarised) and 9 s (847 k-points) on 16 vCPUs (Intel Xeon).", "r²SCAN single point with band energies (6 atoms, 486 k-points, bands at 138 k-points): 19 s on 4 vCPUs (Intel Xeon).", "Together these used 9.2 vCPU-minutes."]}}